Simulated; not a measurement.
{"formula": "Co2Ta9S6", "space_group": "P-62m", "property": "dilute substitutional solute", "of": {"solute": "Mn"}, "method": {"name": "r²SCAN supercell, relaxed in a fixed cell and corrected for its strain", "program": "dft", "known_error": "In pure non-magnetic metals, plain r²SCAN missed 22 measured heats of solution by 0.13 eV on average and up to 0.5, 32 changes of volume by 0.6 Å³ and up to 3.8, with transition metals' the worst, and 18 bindings with a vacancy by 0.07 eV and up to 0.2, and all three heats at saturation were 0.3 to 0.7 eV too high; no compound was checked; no magnet was checked in this functional."}, "notes": ["An element's sites are numbered in the order in which the structure lists them.", "The values leave out spin–orbit coupling.", "The remaining notes are on the crystal's structure and ground state.", "A measured crystal that otherwise matches it is reported with a distortion to a lower symmetry, which the calculated one lacks.", "r²SCAN can give a metal moments that are too large, or that the real one lacks, and can choose the wrong order."], "caution": "The crystal's structure or ground state is in some doubt; see the notes after the results.", "values": {"replaces": "Co", "heat_of_solution_from_its_element_eV": 0.15, "chemical_potential_of_the_replaced_atom_for_that_heat_from_its_element_eV": -0.43, "heat_of_solution_at_saturation_eV": 0.34, "change_of_volume_Å3_per_solute_atom": 0.9, "solute_moment_μB": 0.6}, "structure": {"cell": {"a": 10.224, "c": 3.346}, "sites": [["Co", "2c", "1/3", "2/3", 0], ["Ta", "3f", 0.4556, 0, 0], ["Ta", "6k", 0.2002, 0.737, 0.5], ["S", "3f", 0.7037, 0, 0], ["S", "3g", 0.2728, 0, 0.5]], "relaxed_in": "r²SCAN", "starting_structure": "a calculated one from the Materials Project"}, "ground_state": {"method": "r²SCAN", "program": "dft", "energy_above_hull_meV_per_atom": 0, "magnetic_order": "antiferromagnetic"}, "notes_on_the_results": {"notes": ["One atom of Mn took the place of one of Co or Ta or S in an antiferromagnetic supercell of 68 atoms that repeats every 10.8 Å, and the atoms were relaxed in the fixed cell. Each of ten unlike sites was calculated.", "Its heat of solution on Co is 0.15 eV, counted from antiferromagnetic δ-Mn (space group Im-3m, lower in r²SCAN than its usual form). That is for the growth of the host that favours the solute most, with a chemical potential, counted from the element at 0 K, of −0.43 eV for Co, in equilibrium with solid Ta₃S₂ from the Materials Project. The heat would be 0.60 eV on Ta2, 0.62 eV on Ta2, 0.63 eV on Ta2, 1.14 eV on Ta1, 1.19 eV on Ta1, 1.24 eV on S1, 1.28 eV on S1, 2.38 eV on S2 and 2.41 eV on S2, in the growth that favours each. So those differences needn't be site preferences. The Mn prefers the site of Co to that of Ta2 by 0.75 eV where the host is grown poorest in Co or S, and the site of Co to that of Ta2 by 0.07 eV where it is poorest in Ta. At saturation the heat on Co is 0.34 eV, with chemical potentials, counted from the elements at 0 K, of −0.18 eV for Mn and −0.43 eV for Co, in equilibrium with solid Ta₃S₂ from the Materials Project, solid MnS from the Materials Project and solid TaMnCo₂ from our own calculations. That heat depends on how stable solid TaMnCo₂ really is, for which only a predicted structure was used. The higher the heat at saturation, the less dissolves.", "With the Mn on Co, relaxing moves the nearest atoms: 6 Ta by 0.01 Å outwards. The Mn stays on the site, and as nearest neighbours has 6 Ta at 2.48 Å. By the cell's stress and the host's bulk modulus, each atom of Mn would swell the crystal by 0.9 Å³, or 5% of a mean atom's volume. The Mn has a moment of 0.63 μB. A real solute's may fluctuate or be screened, which this calculation can't show, and its size and heat depend on it. The cell has a net moment of 2.37 μB, along the solute's.", "On Ta2 the Mn would change the volume by −1.1 Å³, has a moment of 3.58 μB, and has 3 S at 2.38 to 2.49 Å and 2 Co at 2.45 to 2.48 Å. On Ta2 it would change the volume by −0.8 Å³, has a moment of 3.61 μB, and has 3 S at 2.40 to 2.52 Å and 2 Co at 2.44 to 2.50 Å. On Ta2 it would change the volume by −0.8 Å³, has a moment of 3.60 μB, and has 3 S at 2.38 to 2.53 Å and 2 Co at 2.45 to 2.50 Å. On Ta1 it would change the volume by −1.9 Å³, has a moment of 3.55 μB, and has 3 S at 2.42 to 2.75 Å and 2 Co at 2.95 Å. On S1 it would change the volume by −4.3 Å³, ends 0.82 Å off the site, has a moment of 4.15 μB, and has 5 Ta at 2.89 to 3.24 Å and 6 S at 2.97 to 3.45 Å.", "No site between the atoms was calculated. Each cell was relaxed again after the Mn had been pushed 0.3 Å off its place, so that no symmetry could hold it. That gained no more than 0.02 eV. A lower form may still have been missed. Zero-point motion and the entropy of vibrations are left out.", "The remaining notes are on the crystal's structure and ground state.", "In its magnetic order, a distortion shifts atoms by up to 0.01 Å, which is averaged out in the structure that is given."]}, "run_times": {"this_property": ["Choice of a supercell: 1 s on 16 vCPUs (AMD EPYC).", "r²SCAN single point, 33 runs (spin-polarised): from 68 s (68 atoms, 16 k-points) to 15 min (68 atoms, 144 k-points) on 16 vCPUs, summing to 3.0 h.", "r²SCAN relaxation in a fixed cell, 32 runs (68 atoms, 16 k-points, spin-polarised): from 1.7 min (4 steps) to 7.2 min (13 steps) on 16 vCPUs, summing to 1.8 h.", "Together these used 77 vCPU-hours.", "Its runs, timed or not, include those on the perfect crystal, but not any shared ones behind its elements' energies and its competing phases."]}}